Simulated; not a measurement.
{"formula": "Ba2CaAlSn2", "space_group": "Ibam", "property": "Bader charges", "method": {"name": "r²SCAN, with Bader's analysis of the density", "program": "our DFT code", "known_error": "In our tests on over 100 crystals, our DFT code's and VASP's mean charges of an element differed by 0.01 e in the median, and by about 0.3 e at most, in perchlorates, where our DFT code's match a calculation with all the electrons."}, "notes": ["A Bader charge is not an oxidation state: in a salt it's usually smaller, and in an alloy it also counts how the atoms share the space.", "Our own script averages the atoms' charges, and gives any maximum of the density on a bond between two like atoms of a non-metal or metalloid to those atoms.", "Electrons between the atoms, as in an electride, count as an atom's unless the density has a maximum there.", "The values leave out spin–orbit coupling."], "values": {"mean_charges_e": {"Ba": 1.13, "Ca": 1.25, "Al": 0.32, "Sn": -1.92}, "mean_basin_volumes_Å3": {"Ba": 34.1, "Ca": 16.1, "Al": 21.4, "Sn": 52.3}}, "structure": {"cell": {"a": 7.261, "b": 15.839, "c": 7.314}, "sites": [["Ba", "8j", 0.2301, 0.3309, 0], ["Ca", "4a", 0, 0, 0.25], ["Al", "4b", 0.5, 0, 0.25], ["Sn", "8j", 0.2269, 0.6022, 0]], "relaxed_in": "r²SCAN", "starting_structure": "a calculated one from the Alexandria database"}, "ground_state": {"method": "r²SCAN", "program": "our DFT code", "energy_above_hull_meV_per_atom": 107, "magnetic_order": "none"}, "run_times": {"this_property": ["Our DFT code, r²SCAN single point with Bader charges (12 atoms, 200 k-points): 9 s on 16 vCPUs (AMD EPYC)."]}}